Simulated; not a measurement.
{"formula": "LuNb6Cl18", "space_group": "R-3", "property": "pair of antisites", "of": {"defect": "Lu and Nb on each other's sites", "charge": 0}, "method": {"name": "r²SCAN+rVV10 supercell, relaxed in a fixed cell", "program": "dft", "known_error": "It wasn't checked against measurement; in our tests larger cells changed it by up to 0.52 eV, and may change it by more where the two atoms aren't neighbours or leave their sites."}, "notes": ["Two nearby atoms of unlike elements, from among Lu and Nb, were exchanged in a ferromagnetic supercell of 100 atoms that repeats every 13.6 Å, and all atoms were relaxed in the fixed cell.", "Only the neutral defect was calculated, though in a crystal with a gap a charged one may cost less.", "The remaining notes are on the crystal's structure and ground state.", "r²SCAN+rVV10 can choose the wrong magnetic order, or give one to a crystal that really has none."], "caution": "The crystal's structure or ground state is in some doubt; see the notes after the results.", "values": {"energy_to_exchange_two_nearby_atoms_eV": 3.03}, "structure": {"cell": {"a": 9.215, "c": 25.175}, "sites": [["Lu", "3a", 0, 0, 0], ["Nb", "18f", 0.0421, 0.202, 0.5479], ["Cl", "18f", 0.0338, 0.2452, 0.9411], ["Cl", "18f", 0.0484, 0.2341, 0.3892], ["Cl", "18f", 0.0533, 0.2462, 0.1674]], "relaxed_in": "r²SCAN+rVV10", "starting_structure": "a calculated one from the Materials Project"}, "ground_state": {"method": "r²SCAN+rVV10", "program": "dft", "energy_above_hull_meV_per_atom": 0, "magnetic_order": "ferromagnetic", "kind_of_order_is_decided_in_this_method": false}, "notes_on_the_results": {"notes": ["The pair is Lu–Nb (4.79 Å), whose exchange takes 3.03 eV.", "The mean distance to the atoms that were nearest to each site goes from 2.59 to 2.49 Å with Nb on Lu's site (6 Cl) and from 2.48 to 2.54 Å with Lu on Nb's site (5 Cl).", "The exchanged atoms' moments: Nb +1.2 μB, against +0.1 on its own site. Each is counted in a sphere whose size follows the atom's shortest bond, so part of a change can come from that. It changes the crystal's net moment by +1.86 μB. The crystal's gap in r²SCAN+rVV10 is 0.23 eV, and the swap leaves 1.0 electrons in it, about 0.1 eV above the valence band.", "A learned potential (PET-OMat) gave DFT its first guess, and found no other low minimum by pushing the atoms around this pair, leaving aside any in which it goes back.", "The remaining notes are on the crystal's structure and ground state.", "In r²SCAN+rVV10, a gap as narrow as this crystal's is often half the real one, or less."]}, "run_times": {"this_property": ["The learned potential PET-OMat, relaxations of a supercell with an antisite pair (100 atoms, 1 defect position): 54 s on 16 vCPUs (AMD EPYC).", "r²SCAN+rVV10 relaxation in a fixed cell, 2 runs (100 atoms, 4 k-points, spin-polarised): 3.3 min (5 steps) and 3.8 min (7 steps) on 16 vCPUs (Intel Xeon).", "r²SCAN+rVV10 single point, 5 runs (spin-polarised): from 10 s (25 atoms, 16 k-points) to 12 min (100 atoms, 3×3×3 k-mesh) on 16 vCPUs (Intel Xeon), summing to 17 min.", "Together these used 6.8 vCPU-hours.", "Its runs, timed or not, include those on the perfect crystal."]}}